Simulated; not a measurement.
{"formula": "Be2C", "space_group": "Fm-3m", "property": "relaxed structure and ground state", "method": {"name": "r²SCAN", "program": "dft", "in_general": "The crystal is relaxed with density functional theory in a plane-wave PAW code, using r²SCAN, a meta-GGA functional, with spin. DFT starts from a learned potential's guess (PET-MAD or PET-OMat) where that lies near the starting structure, and from the starting structure too where the guess goes far. A few collinear magnetic orders are tried wherever a moment survives, and the relaxation keeps the starting symmetry unless such an order lowers it. All this is at 0 K, for perfectly ordered crystals, without zero-point energy, spin–orbit coupling, a Hubbard U or long-range dispersion forces."}, "structure": {"cell": {"a": 4.321}, "sites": [["Be", "8c", 0.25, 0.25, 0.25], ["C", "4a", 0, 0, 0]], "relaxed_in": "r²SCAN", "starting_structure": "a measured one from the Crystallography Open Database", "before_relaxation": {"space_group": "Fm-3m", "cell": {"a": 4.33}, "sites": [["Be", "8c", 0.25, 0.25, 0.25], ["C", "4a", 0, 0, 0]]}}, "values": {"volume_Å3_per_atom": 6.72, "density_g_per_cm3": 2.47, "formation_energy_eV_per_atom": -0.289, "cohesive_energy_eV_per_atom": 5.36, "band_gap_eV": 1.53, "least_direct_gap_eV": 4.65, "magnetic_order": "none"}, "measured": ["Measured at an unlisted temperature: a = 4.330 Å (Wyckoff, Crystal Structures, volume 1, 1963; COD 9009053). The relaxed volume is 0.6% smaller."], "notes_on_the_results": {"notes": ["Relaxed Be₂C: space group Fm-3m, 3 atoms in the primitive cell, 6.72 Å³ per atom, 2.47 g/cm³", "Neighbours: Be has 4 C at 1.87 Å [BeC₄ tetrahedron]. C has 8 Be at 1.87 Å [CBe₈ cube]. The shortest Be–Be distance is 2.16 Å.", "Formation energy: −0.289 eV per atom, from hcp Be (space group P6_3/mmc) and graphite (space group P6_3/mmc).", "Cohesive energy: 5.36 eV per atom, from free atoms. The elements' own are Be 3.80, C 7.61.", "Magnetism: no moments survive from a start with parallel spins.", "Band gap (r²SCAN): 1.53 eV, indirect, from Γ to X. The least direct gap is 4.65 eV, at Γ."]}, "run_times": {"this_calculation": ["r²SCAN single point, 2 runs (3 atoms): 1 s (432 k-points, spin-polarised) and 1 s (12×12×12 k-mesh) on 4 vCPUs (AMD EPYC).", "r²SCAN relaxation (3 atoms, 432 k-points, 4 steps): 2 s on 4 vCPUs (AMD EPYC).", "r²SCAN single point with band energies, 4 runs (3 atoms, 432 k-points): from 1 s (bands at 108 k-points) to 1 s (bands at 11 k-points) on 4 vCPUs, summing to 4 s.", "Together these used 32 vCPU-seconds."]}}